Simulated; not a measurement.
{"material": "amorphous Si₀.₉Y₀.₁O₁.₆₇N₀.₁₉ on GaN", "family": "amorphous insulators on GaN and silicon carbide", "design": {"channel": "GaN", "host": "Si", "guest": "Y", "share": 0.1, "nitrogen": 0.1}, "what": "one periodic stack of amorphous Si₀.₉Y₀.₁O₁.₆₇N₀.₁₉ and GaN(0001), with two interfaces", "formula": "Ga120Y4H18N128O79Si38", "method": "Quenched from the melt with the learned potential PET-MAD, and partly relaxed in r²SCAN with the channel's inner planes held. The barriers use this stack's line-up, HSE06 edges for the channel, and dielectric-dependent PBE0 edges for the vibrating glass. The channel is two mirrored halves, whose backs are capped with hydrogen and face each other across a gap.", "check_against_measurements": {"summary": "Barriers for holes were compared with 18 photoemission values from three groups, mostly of simple oxides on GaN. A change of insulator within one group's values was 0.63 eV off, against 1.03 eV for predicting no change, but among the metal oxides alone it was hardly better than predicting no change. Barriers for electrons failed the same check (1.6 eV off, no better than no change), and oxynitrides, the interface's own dipole and the other properties are unchecked.", "properties": {"barrier for holes": {"bar": "missed, with an error in a change of 0.63 eV, where 0.5 was allowed and predicting no change gives 1.03", "least_change_taken_as_resolved": "0.65 eV"}}, "failed": {"barrier for electrons": "an error in a change of 1.63 eV, against a bar of 0.50 and 1.60 for predicting no change"}}, "known_limit": "Against 12 measured cases on GaN and SiC, ten of this method's conduction edges were within about 0.8 eV, as often high as low. MgO's was about 3 eV too low, and that of an oxide of Al and Ti 1.5 eV too high. So a change in the barrier for electrons between insulators was no better than predicting none.", "caveats": ["By our own rule, a cell is partly crystallised if its cations' strongest Bragg peak is over half a perfect crystal's. Glassy ones have 0.15 to 0.4 of it, and some lie between.", "The hybrid's gaps of these glasses can miss those of real films by about 2 eV either way. Silica's is 9.9 eV against a measured 8.9 (Afanas'ev and Stesmans, 2000), and MgO's barriers on GaN are 2.3 eV for holes and 0.1 for electrons, against a measured 1.2 and 2.8 (Supardan and colleagues, 2019)."], "against_photoemission": "This very pair wasn't compared. In the check's SiO₂ on GaN, the barrier for holes is within 0.1 eV of the median of 2 series of measurements (whose values span 1.2 eV). Nitrogen moves the valence edge, and this design may miss by another amount.", "quench_ps": 13.8, "partly_crystallised": false, "strongest_bragg_peak_of_the_cations": 0.174, "barriers_ev": {"electrons": 4.3, "holes": 0.416}, "r2scan_gap_at_one_k_point_ev": 0.641, "largest_force_left_ev_angstrom": 0.092, "structure_from_learned_potential": {"lattice_angstrom": [[9.567, 5.524, 0.0], [-9.567, 5.524, 0.0], [0.0, 0.0, 47.053]], "sites_fractional": [["Ga", 0.982, 0.4901, 0.5997], ["Ga", 0.1566, 0.8235, 0.5944], ["Ga", 0.0103, 0.001, 0.5992], ["Ga", 0.1611, 0.3428, 0.5994], ["Ga", 0.3327, 0.6807, 0.5965], ["Ga", 0.3313, 0.1649, 0.5974], ["Ga", 0.495, 0.5001, 0.5888], ["Ga", 0.6634, 0.8277, 0.5929], ["Ga", 0.5018, 0.9954, 0.5975], ["Ga", 0.6606, 0.3398, 0.5914], ["Ga", 0.8316, 0.6715, 0.5935], ["Ga", 0.8095, 0.1526, 0.5958], ["N", 0.1536, 0.6525, 0.583], ["N", 0.3303, 0.9949, 0.5844], ["N", 0.1677, 0.1767, 0.5851], ["N", 0.33, 0.5074, 0.5843], ["N", 0.4996, 0.8347, 0.5804], ["N", 0.4888, 0.3308, 0.5804], ["N", 0.6623, 0.6621, 0.5802], ["N", 0.8376, 0.9992, 0.5845], ["N", 0.6572, 0.1714, 0.581], ["N", 0.8309, 0.5042, 0.5815], ["N", 0.9997, 0.8363, 0.5805], ["N", 0.9852, 0.3245, 0.5854], ["Ga", 0.1642, 0.664, 0.5414], ["Ga", 0.3336, 0.9993, 0.5418], ["Ga", 0.1665, 0.168, 0.5425], ["Ga", 0.3306, 0.5009, 0.5409], ["Ga", 0.4993, 0.8337, 0.5401], ["Ga", 0.498, 0.3314, 0.5393], ["Ga", 0.6676, 0.6672, 0.5391], ["Ga", 0.8358, 0.0008, 0.5417], ["Ga", 0.6655, 0.1663, 0.5401], ["Ga", 0.835, 0.5014, 0.5404], ["Ga", 0.0006, 0.8347, 0.5401], ["Ga", 0.9978, 0.3326, 0.5424], ["N", 0.0, 0.5, 0.5275], ["N", 0.1667, 0.8333, 0.5275], ["N", 0.0, 0.0, 0.5275], ["N", 0.1667, 0.3333, 0.5275], ["N", 0.3333, 0.6667, 0.5275], ["N", 0.3333, 0.1667, 0.5275], ["N", 0.5, 0.5, 0.5275], ["N", 0.6667, 0.8333, 0.5275], ["N", 0.5, 0.0, 0.5275], ["N", 0.6667, 0.3333, 0.5275], ["N", 0.8333, 0.6667, 0.5275], ["N", 0.8333, 0.1667, 0.5275], ["Ga", 0.0, 0.5, 0.4859], ["Ga", 0.1667, 0.8333, 0.4859], ["Ga", 0.0, 0.0, 0.4859], ["Ga", 0.1667, 0.3333, 0.4859], ["Ga", 0.3333, 0.6667, 0.4859], ["Ga", 0.3333, 0.1667, 0.4859], ["Ga", 0.5, 0.5, 0.4859], ["Ga", 0.6667, 0.8333, 0.4859], ["Ga", 0.5, 0.0, 0.4859], ["Ga", 0.6667, 0.3333, 0.4859], ["Ga", 0.8333, 0.6667, 0.4859], ["Ga", 0.8333, 0.1667, 0.4859], ["N", 0.1667, 0.6667, 0.4723], ["N", 0.3333, 1.0, 0.4723], ["N", 0.1667, 0.1667, 0.4723], ["N", 0.3333, 0.5, 0.4723], ["N", 0.5, 0.8333, 0.4723], ["N", 0.5, 0.3333, 0.4723], ["N", 0.6667, 0.6667, 0.4723], ["N", 0.8333, 1.0, 0.4723], ["N", 0.6667, 0.1667, 0.4723], ["N", 0.8333, 0.5, 0.4723], ["N", 0.0, 0.8333, 0.4723], ["N", 1.0, 0.3333, 0.4723], ["Ga", 0.1667, 0.6667, 0.4307], ["Ga", 0.3333, 1.0, 0.4307], ["Ga", 0.1667, 0.1667, 0.4307], ["Ga", 0.3333, 0.5, 0.4307], ["Ga", 0.5, 0.8333, 0.4307], ["Ga", 0.5, 0.3333, 0.4307], ["Ga", 0.6667, 0.6667, 0.4307], ["Ga", 0.8333, 1.0, 0.4307], ["Ga", 0.6667, 0.1667, 0.4307], ["Ga", 0.8333, 0.5, 0.4307], ["Ga", 0.0, 0.8333, 0.4307], ["Ga", 1.0, 0.3333, 0.4307], ["N", 0.0, 0.5, 0.4171], ["N", 0.1667, 0.8333, 0.4171], ["N", 0.0, 0.0, 0.4171], ["N", 0.1667, 0.3333, 0.4171], ["N", 0.3333, 0.6667, 0.4171], ["N", 0.3333, 0.1667, 0.4171], ["N", 0.5, 0.5, 0.4171], ["N", 0.6667, 0.8333, 0.4171], ["N", 0.5, 0.0, 0.4171], ["N", 0.6667, 0.3333, 0.4171], ["N", 0.8333, 0.6667, 0.4171], ["N", 0.8333, 0.1667, 0.4171], ["Ga", 0.0, 0.5, 0.3755], ["Ga", 0.1667, 0.8333, 0.3755], ["Ga", 0.0, 0.0, 0.3755], ["Ga", 0.1667, 0.3333, 0.3755], ["Ga", 0.3333, 0.6667, 0.3755], ["Ga", 0.3333, 0.1667, 0.3755], ["Ga", 0.5, 0.5, 0.3755], ["Ga", 0.6667, 0.8333, 0.3755], ["Ga", 0.5, 0.0, 0.3755], ["Ga", 0.6667, 0.3333, 0.3755], ["Ga", 0.8333, 0.6667, 0.3755], ["Ga", 0.8333, 0.1667, 0.3755], ["N", 0.1667, 0.6667, 0.3619], ["N", 0.3333, 1.0, 0.3619], ["N", 0.1667, 0.1667, 0.3619], ["N", 0.3333, 0.5, 0.3619], ["N", 0.5, 0.8333, 0.3619], ["N", 0.5, 0.3333, 0.3619], ["N", 0.6667, 0.6667, 0.3619], ["N", 0.8333, 1.0, 0.3619], ["N", 0.6667, 0.1667, 0.3619], ["N", 0.8333, 0.5, 0.3619], ["N", 0.0, 0.8333, 0.3619], ["N", 1.0, 0.3333, 0.3619], ["H", 0.3333, 1.0, 0.3402], ["H", 0.1667, 0.1667, 0.3402], ["H", 0.3333, 0.5, 0.3402], ["H", 0.5, 0.8333, 0.3402], ["H", 0.6667, 0.6667, 0.3402], ["H", 0.6667, 0.1667, 0.3402], ["H", 0.8333, 0.5, 0.3402], ["H", 0.0, 0.8333, 0.3402], ["H", 1.0, 0.3333, 0.3402], ["Ga", 0.0008, 0.5013, 0.9987], ["Ga", 0.1579, 0.818, 0.0014], ["Ga", 0.993, 0.9914, 0.9993], ["Ga", 0.1695, 0.3281, 0.9967], ["Ga", 0.3343, 0.663, 0.9997], ["Ga", 0.3339, 0.1639, 0.002], ["Ga", 0.5037, 0.4988, 0.0031], ["Ga", 0.6648, 0.825, 0.0029], ["Ga", 0.5001, 0.9907, 0.9996], ["Ga", 0.6702, 0.3344, 0.0024], ["Ga", 0.8386, 0.6652, 0.0025], ["Ga", 0.8327, 0.1663, 0.9959], ["N", 0.1686, 0.6575, 0.0152], ["N", 0.3315, 0.992, 0.0108], ["N", 0.1641, 0.1601, 0.0124], ["N", 0.3337, 0.4949, 0.0124], ["N", 0.4985, 0.8295, 0.0145], ["N", 0.5016, 0.3297, 0.0147], ["N", 0.6685, 0.6609, 0.0168], ["N", 0.8298, 0.0001, 0.0126], ["N", 0.6631, 0.1624, 0.0123], ["N", 0.8344, 0.4966, 0.015], ["N", 0.0008, 0.8337, 0.0153], ["N", 0.0028, 0.3284, 0.0112], ["Ga", 0.1665, 0.6644, 0.0557], ["Ga", 0.333, 0.9981, 0.0548], ["Ga", 0.1652, 0.1661, 0.0546], ["Ga", 0.3322, 0.4992, 0.0547], ["Ga", 0.4993, 0.8324, 0.0556], ["Ga", 0.5009, 0.3335, 0.0562], ["Ga", 0.6672, 0.6661, 0.0568], ["Ga", 0.8334, 0.0012, 0.0546], ["Ga", 0.667, 0.1657, 0.0548], ["Ga", 0.8344, 0.5002, 0.0559], ["Ga", 1.0, 0.834, 0.0559], ["Ga", 0.0005, 0.3325, 0.0535], ["N", 0.0, 0.5, 0.0688], ["N", 0.1667, 0.8333, 0.0688], ["N", 0.0, 0.0, 0.0688], ["N", 0.1667, 0.3333, 0.0688], ["N", 0.3333, 0.6667, 0.0688], ["N", 0.3333, 0.1667, 0.0688], ["N", 0.5, 0.5, 0.0688], ["N", 0.6667, 0.8333, 0.0688], ["N", 0.5, 0.0, 0.0688], ["N", 0.6667, 0.3333, 0.0688], ["N", 0.8333, 0.6667, 0.0688], ["N", 0.8333, 0.1667, 0.0688], ["Ga", 0.0, 0.5, 0.1104], ["Ga", 0.1667, 0.8333, 0.1104], ["Ga", 0.0, 0.0, 0.1104], ["Ga", 0.1667, 0.3333, 0.1104], ["Ga", 0.3333, 0.6667, 0.1104], ["Ga", 0.3333, 0.1667, 0.1104], ["Ga", 0.5, 0.5, 0.1104], ["Ga", 0.6667, 0.8333, 0.1104], ["Ga", 0.5, 0.0, 0.1104], ["Ga", 0.6667, 0.3333, 0.1104], ["Ga", 0.8333, 0.6667, 0.1104], ["Ga", 0.8333, 0.1667, 0.1104], ["N", 0.1667, 0.6667, 0.124], ["N", 0.3333, 1.0, 0.124], ["N", 0.1667, 0.1667, 0.124], ["N", 0.3333, 0.5, 0.124], ["N", 0.5, 0.8333, 0.124], ["N", 0.5, 0.3333, 0.124], ["N", 0.6667, 0.6667, 0.124], ["N", 0.8333, 1.0, 0.124], ["N", 0.6667, 0.1667, 0.124], ["N", 0.8333, 0.5, 0.124], ["N", 0.0, 0.8333, 0.124], ["N", 1.0, 0.3333, 0.124], ["Ga", 0.1667, 0.6667, 0.1656], ["Ga", 0.3333, 1.0, 0.1656], ["Ga", 0.1667, 0.1667, 0.1656], ["Ga", 0.3333, 0.5, 0.1656], ["Ga", 0.5, 0.8333, 0.1656], ["Ga", 0.5, 0.3333, 0.1656], ["Ga", 0.6667, 0.6667, 0.1656], ["Ga", 0.8333, 1.0, 0.1656], ["Ga", 0.6667, 0.1667, 0.1656], ["Ga", 0.8333, 0.5, 0.1656], ["Ga", 0.0, 0.8333, 0.1656], ["Ga", 1.0, 0.3333, 0.1656], ["N", 0.0, 0.5, 0.1792], ["N", 0.1667, 0.8333, 0.1792], ["N", 0.0, 0.0, 0.1792], ["N", 0.1667, 0.3333, 0.1792], ["N", 0.3333, 0.6667, 0.1792], ["N", 0.3333, 0.1667, 0.1792], ["N", 0.5, 0.5, 0.1792], ["N", 0.6667, 0.8333, 0.1792], ["N", 0.5, 0.0, 0.1792], ["N", 0.6667, 0.3333, 0.1792], ["N", 0.8333, 0.6667, 0.1792], ["N", 0.8333, 0.1667, 0.1792], ["Ga", 0.0, 0.5, 0.2208], ["Ga", 0.1667, 0.8333, 0.2208], ["Ga", 0.0, 0.0, 0.2208], ["Ga", 0.1667, 0.3333, 0.2208], ["Ga", 0.3333, 0.6667, 0.2208], ["Ga", 0.3333, 0.1667, 0.2208], ["Ga", 0.5, 0.5, 0.2208], ["Ga", 0.6667, 0.8333, 0.2208], ["Ga", 0.5, 0.0, 0.2208], ["Ga", 0.6667, 0.3333, 0.2208], ["Ga", 0.8333, 0.6667, 0.2208], ["Ga", 0.8333, 0.1667, 0.2208], ["N", 0.1667, 0.6667, 0.2344], ["N", 0.3333, 1.0, 0.2344], ["N", 0.1667, 0.1667, 0.2344], ["N", 0.3333, 0.5, 0.2344], ["N", 0.5, 0.8333, 0.2344], ["N", 0.5, 0.3333, 0.2344], ["N", 0.6667, 0.6667, 0.2344], ["N", 0.8333, 1.0, 0.2344], ["N", 0.6667, 0.1667, 0.2344], ["N", 0.8333, 0.5, 0.2344], ["N", 0.0, 0.8333, 0.2344], ["N", 1.0, 0.3333, 0.2344], ["H", 0.3333, 1.0, 0.2561], ["H", 0.1667, 0.1667, 0.2561], ["H", 0.3333, 0.5, 0.2561], ["H", 0.5, 0.8333, 0.2561], ["H", 0.6667, 0.6667, 0.2561], ["H", 0.6667, 0.1667, 0.2561], ["H", 0.8333, 0.5, 0.2561], ["H", 0.0, 0.8333, 0.2561], ["H", 1.0, 0.3333, 0.2561], ["N", 0.2414, 0.431, 0.8387], ["O", 0.6314, 0.3138, 0.8154], ["Si", 0.8278, 0.0589, 0.6964], ["O", 0.9908, 0.1614, 0.7003], ["Si", 0.3764, 0.7982, 0.9395], ["Si", 0.8074, 0.3281, 0.9444], ["O", 0.7361, 0.11, 0.8673], ["O", 0.8507, 0.0636, 0.7667], ["O", 0.3556, 0.6493, 0.7664], ["O", 0.7661, 0.5371, 0.6746], ["Si", 0.2277, 0.499, 0.6648], ["Si", 0.3821, 0.8131, 0.8752], ["N", 0.6352, 0.2612, 0.6686], ["Si", 0.2628, 0.2423, 0.9387], ["Si", 0.7636, 0.419, 0.6538], ["O", 0.6756, 0.7776, 0.8751], ["Si", 0.153, 0.0785, 0.7555], ["Y", 0.5308, 0.5892, 0.7612], ["O", 0.2603, 0.1156, 0.8737], ["Si", 0.6702, 0.6546, 0.9536], ["O", 0.9939, 0.948, 0.7454], ["Y", 0.061, 0.7864, 0.7225], ["Si", 0.5048, 0.7165, 0.6855], ["N", 0.4455, 0.36, 0.8508], ["O", 0.8011, 0.6476, 0.9651], ["Y", 0.1781, 0.0283, 0.8323], ["O", 0.7387, 0.3518, 0.7211], ["N", 0.0751, 0.9744, 0.6356], ["O", 0.6184, 0.1266, 0.9148], ["Si", 0.8309, 0.926, 0.7505], ["Si", 0.2227, 0.0499, 0.6566], ["O", 0.1558, 0.0911, 0.9277], ["O", 0.2215, 0.7401, 0.8674], ["Si", 0.6031, 0.1166, 0.8802], ["O", 0.8097, 0.0131, 0.6629], ["O", 0.0669, 0.7124, 0.9702], ["O", 0.778, 0.93, 0.718], ["Si", 0.6107, 0.782, 0.8452], ["O", 0.2032, 0.3196, 0.958], ["O", 0.6897, 0.6862, 0.9206], ["O", 0.1795, 0.6226, 0.6685], ["Si", 0.5148, 0.3396, 0.9452], ["O", 0.2467, 0.0033, 0.7431], ["Si", 0.9786, 0.8044, 0.6478], ["O", 0.9559, 0.5695, 0.8673], ["O", 0.7428, 0.9288, 0.8324], ["O", 0.5444, 0.872, 0.6743], ["O", 0.063, 0.8101, 0.8373], ["O", 0.5901, 0.2448, 0.8681], ["O", 0.836, 0.7141, 0.6308], ["O", 0.3939, 0.6022, 0.6634], ["O", 0.9499, 0.9555, 0.9617], ["O", 0.494, 0.4091, 0.6705], ["O", 0.6501, 0.0454, 0.6263], ["Si", 0.1266, 0.3345, 0.8645], ["Si", 0.4072, 0.4657, 0.8295], ["Si", 0.344, 0.2765, 0.8812], ["O", 0.2087, 0.137, 0.6832], ["O", 0.7372, 0.2265, 0.7724], ["O", 0.6525, 0.3287, 0.9552], ["Si", 0.6492, 0.2129, 0.7027], ["O", 0.7228, 0.7817, 0.7646], ["Si", 0.0837, 0.6817, 0.8457], ["O", 0.4824, 0.1646, 0.7689], ["O", 0.7393, 0.1355, 0.702], ["O", 0.3732, 0.217, 0.963], ["O", 0.4323, 0.911, 0.7494], ["O", 0.1651, 0.4174, 0.6351], ["Si", 0.6566, 0.9317, 0.6483], ["O", 0.0165, 0.3363, 0.7741], ["O", 0.5382, 0.4876, 0.9609], ["Si", 0.2262, 0.7708, 0.6521], ["O", 0.0226, 0.8167, 0.9236], ["N", 0.7844, 0.1691, 0.9564], ["O", 0.9878, 0.7992, 0.6811], ["O", 0.073, 0.6066, 0.9182], ["Si", 0.0998, 0.74, 0.9367], ["O", 0.2674, 0.8544, 0.9363], ["Si", 0.4153, 0.047, 0.7447], ["O", 0.2235, 0.3186, 0.8892], ["Si", 0.6327, 0.2806, 0.7823], ["O", 0.4909, 0.1154, 0.7144], ["N", 0.4148, 0.3163, 0.9164], ["O", 0.9979, 0.1703, 0.8542], ["Y", 0.1872, 0.4976, 0.7965], ["N", 0.3647, 0.1692, 0.6372], ["O", 0.4682, 0.7857, 0.8508], ["Si", 0.7353, 0.4824, 0.7369], ["O", 0.4538, 0.98, 0.8756], ["O", 0.3957, 0.4482, 0.7949], ["O", 0.903, 0.9428, 0.9055], ["O", 0.6327, 0.6856, 0.683], ["O", 0.448, 0.7053, 0.7177], ["O", 0.1059, 0.6051, 0.8191], ["Si", 0.6268, 0.5377, 0.6887], ["O", 0.6786, 0.9261, 0.9209], ["Si", 0.8322, 0.0952, 0.8428], ["Si", 0.5096, 0.2907, 0.6533], ["O", 0.2066, 0.7121, 0.7276], ["O", 0.9268, 0.4392, 0.9639], ["O", 0.3267, 0.6714, 0.9611], ["O", 0.8458, 0.185, 0.8154], ["O", 0.5119, 0.9435, 0.9568], ["O", 0.8375, 0.3797, 0.9116], ["O", 0.198, 0.2148, 0.7344], ["O", 0.637, 0.3942, 0.6287], ["O", 0.8951, 0.4369, 0.6364], ["Si", 0.8685, 0.206, 0.7813], ["O", 0.6318, 0.799, 0.6303], ["O", 0.5505, 0.6321, 0.8294], ["O", 0.3924, 0.1045, 0.8262], ["O", 0.6769, 0.4334, 0.7692], ["N", 0.6085, 0.5092, 0.7233], ["O", 0.3434, 0.7985, 0.6279], ["Si", 0.0071, 0.9507, 0.9305], ["O", 0.0845, 0.741, 0.6329], ["O", 0.6176, 0.7522, 0.9673], ["O", 0.1594, 0.0977, 0.7884], ["O", 0.2604, 0.9219, 0.6667], ["O", 0.0475, 0.4023, 0.8818], ["O", 0.8888, 0.613, 0.7377], ["Si", 0.1564, 0.2292, 0.7018], ["Si", 0.6576, 0.04, 0.9372], ["Si", 0.5083, 0.2494, 0.8392], ["O", 0.2079, 0.3883, 0.6902], ["Si", 0.3524, 0.7438, 0.7405], ["O", 0.4071, 0.7665, 0.9074], ["Si", 0.7369, 0.835, 0.9054], ["Si", 0.9797, 0.492, 0.8939]]}, "structure_after_r2scan": {"lattice_angstrom": [[9.567, 5.524, 0.0], [-9.567, 5.524, 0.0], [0.0, 0.0, 47.053]], "sites_fractional": [["Ga", 0.9844, 0.4931, 0.6002], ["Ga", 0.1594, 0.8267, 0.595], ["Ga", 0.0131, 0.0038, 0.5996], ["Ga", 0.1639, 0.3467, 0.5998], ["Ga", 0.3345, 0.683, 0.597], ["Ga", 0.3343, 0.1682, 0.5981], ["Ga", 0.4982, 0.5027, 0.5899], ["Ga", 0.6679, 0.8319, 0.5935], ["Ga", 0.5038, 0.9967, 0.5983], ["Ga", 0.6627, 0.3421, 0.5924], ["Ga", 0.8345, 0.6737, 0.5943], ["Ga", 0.8117, 0.1557, 0.5963], ["N", 0.1562, 0.6558, 0.5832], ["N", 0.3326, 0.9978, 0.5846], ["N", 0.1707, 0.1797, 0.5853], ["N", 0.3331, 0.5102, 0.5842], ["N", 0.5029, 0.8367, 0.5808], ["N", 0.4915, 0.3334, 0.5807], ["N", 0.6653, 0.6651, 0.5807], ["N", 0.8408, 0.0033, 0.584], ["N", 0.6586, 0.1737, 0.5811], ["N", 0.8326, 0.506, 0.5817], ["N", 0.0023, 0.8386, 0.5807], ["N", 0.9876, 0.3276, 0.5856], ["Ga", 0.1643, 0.6643, 0.5417], ["Ga", 0.334, 0.9998, 0.5422], ["Ga", 0.1668, 0.1685, 0.5428], ["Ga", 0.3313, 0.5013, 0.5413], ["Ga", 0.4998, 0.8341, 0.5405], ["Ga", 0.4982, 0.3316, 0.5397], ["Ga", 0.6679, 0.6674, 0.5396], ["Ga", 0.8364, 0.0015, 0.5419], ["Ga", 0.6654, 0.1667, 0.5405], ["Ga", 0.8351, 0.5016, 0.5408], ["Ga", 0.0008, 0.8349, 0.5405], ["Ga", 0.9978, 0.3328, 0.5428], ["N", 0.0, 0.5, 0.5275], ["N", 0.1667, 0.8333, 0.5275], ["N", 0.0, 0.0, 0.5275], ["N", 0.1667, 0.3333, 0.5275], ["N", 0.3333, 0.6667, 0.5275], ["N", 0.3333, 0.1667, 0.5275], ["N", 0.5, 0.5, 0.5275], ["N", 0.6667, 0.8333, 0.5275], ["N", 0.5, 0.0, 0.5275], ["N", 0.6667, 0.3333, 0.5275], ["N", 0.8333, 0.6667, 0.5275], ["N", 0.8333, 0.1667, 0.5275], ["Ga", 0.0, 0.5, 0.4859], ["Ga", 0.1667, 0.8333, 0.4859], ["Ga", 0.0, 0.0, 0.4859], ["Ga", 0.1667, 0.3333, 0.4859], ["Ga", 0.3333, 0.6667, 0.4859], ["Ga", 0.3333, 0.1667, 0.4859], ["Ga", 0.5, 0.5, 0.4859], ["Ga", 0.6667, 0.8333, 0.4859], ["Ga", 0.5, 0.0, 0.4859], ["Ga", 0.6667, 0.3333, 0.4859], ["Ga", 0.8333, 0.6667, 0.4859], ["Ga", 0.8333, 0.1667, 0.4859], ["N", 0.1667, 0.6667, 0.4723], ["N", 0.3333, 1.0, 0.4723], ["N", 0.1667, 0.1667, 0.4723], ["N", 0.3333, 0.5, 0.4723], ["N", 0.5, 0.8333, 0.4723], ["N", 0.5, 0.3333, 0.4723], ["N", 0.6667, 0.6667, 0.4723], ["N", 0.8333, 1.0, 0.4723], ["N", 0.6667, 0.1667, 0.4723], ["N", 0.8333, 0.5, 0.4723], ["N", 0.0, 0.8333, 0.4723], ["N", 1.0, 0.3333, 0.4723], ["Ga", 0.1667, 0.6667, 0.4307], ["Ga", 0.3333, 1.0, 0.4307], ["Ga", 0.1667, 0.1667, 0.4307], ["Ga", 0.3333, 0.5, 0.4307], ["Ga", 0.5, 0.8333, 0.4307], ["Ga", 0.5, 0.3333, 0.4307], ["Ga", 0.6667, 0.6667, 0.4307], ["Ga", 0.8333, 1.0, 0.4307], ["Ga", 0.6667, 0.1667, 0.4307], ["Ga", 0.8333, 0.5, 0.4307], ["Ga", 0.0, 0.8333, 0.4307], ["Ga", 1.0, 0.3333, 0.4307], ["N", 0.0, 0.5, 0.4171], ["N", 0.1667, 0.8333, 0.4171], ["N", 0.0, 0.0, 0.4171], ["N", 0.1667, 0.3333, 0.4171], ["N", 0.3333, 0.6667, 0.4171], ["N", 0.3333, 0.1667, 0.4171], ["N", 0.5, 0.5, 0.4171], ["N", 0.6667, 0.8333, 0.4171], ["N", 0.5, 0.0, 0.4171], ["N", 0.6667, 0.3333, 0.4171], ["N", 0.8333, 0.6667, 0.4171], ["N", 0.8333, 0.1667, 0.4171], ["Ga", 0.0, 0.5, 0.3755], ["Ga", 0.1667, 0.8333, 0.3755], ["Ga", 0.0, 0.0, 0.3755], ["Ga", 0.1667, 0.3333, 0.3755], ["Ga", 0.3333, 0.6667, 0.3755], ["Ga", 0.3333, 0.1667, 0.3755], ["Ga", 0.5, 0.5, 0.3755], ["Ga", 0.6667, 0.8333, 0.3755], ["Ga", 0.5, 0.0, 0.3755], ["Ga", 0.6667, 0.3333, 0.3755], ["Ga", 0.8333, 0.6667, 0.3755], ["Ga", 0.8333, 0.1667, 0.3755], ["N", 0.1667, 0.6667, 0.3619], ["N", 0.3333, 1.0, 0.3619], ["N", 0.1667, 0.1667, 0.3619], ["N", 0.3333, 0.5, 0.3619], ["N", 0.5, 0.8333, 0.3619], ["N", 0.5, 0.3333, 0.3619], ["N", 0.6667, 0.6667, 0.3619], ["N", 0.8333, 1.0, 0.3619], ["N", 0.6667, 0.1667, 0.3619], ["N", 0.8333, 0.5, 0.3619], ["N", 0.0, 0.8333, 0.3619], ["N", 1.0, 0.3333, 0.3619], ["H", 0.3333, 1.0, 0.3402], ["H", 0.1667, 0.1667, 0.3402], ["H", 0.3333, 0.5, 0.3402], ["H", 0.5, 0.8333, 0.3402], ["H", 0.6667, 0.6667, 0.3402], ["H", 0.6667, 0.1667, 0.3402], ["H", 0.8333, 0.5, 0.3402], ["H", 0.0, 0.8333, 0.3402], ["H", 1.0, 0.3333, 0.3402], ["Ga", 0.0031, 0.5037, 0.9987], ["Ga", 0.1607, 0.8205, 0.0013], ["Ga", 0.9966, 0.9939, 0.9992], ["Ga", 0.1726, 0.3308, 0.9966], ["Ga", 0.3368, 0.6651, 0.9997], ["Ga", 0.3369, 0.1665, 0.0015], ["Ga", 0.5068, 0.5009, 0.0028], ["Ga", 0.6677, 0.8276, 0.0027], ["Ga", 0.5044, 0.9932, 0.9989], ["Ga", 0.6736, 0.3366, 0.0014], ["Ga", 0.8418, 0.6677, 0.0021], ["Ga", 0.8363, 0.1691, 0.9955], ["N", 0.171, 0.6595, 0.0153], ["N", 0.335, 0.9945, 0.0107], ["N", 0.1675, 0.1627, 0.0124], ["N", 0.3369, 0.4971, 0.0125], ["N", 0.5014, 0.8319, 0.0145], ["N", 0.505, 0.332, 0.0145], ["N", 0.6708, 0.6631, 0.0166], ["N", 0.833, 0.0025, 0.0126], ["N", 0.6662, 0.1648, 0.0122], ["N", 0.8364, 0.4989, 0.015], ["N", 0.0033, 0.8356, 0.0154], ["N", 0.0057, 0.3306, 0.0113], ["Ga", 0.1666, 0.6645, 0.0556], ["Ga", 0.3336, 0.9985, 0.0545], ["Ga", 0.1656, 0.1663, 0.0544], ["Ga", 0.3326, 0.4994, 0.0546], ["Ga", 0.4995, 0.8328, 0.0554], ["Ga", 0.5014, 0.3337, 0.0559], ["Ga", 0.6675, 0.6663, 0.0566], ["Ga", 0.8338, 0.0016, 0.0543], ["Ga", 0.6672, 0.1661, 0.0545], ["Ga", 0.8342, 0.5003, 0.0557], ["Ga", 1.0, 0.8341, 0.0558], ["Ga", 0.0009, 0.3327, 0.0533], ["N", 0.0, 0.5, 0.0688], ["N", 0.1667, 0.8333, 0.0688], ["N", 0.0, 0.0, 0.0688], ["N", 0.1667, 0.3333, 0.0688], ["N", 0.3333, 0.6667, 0.0688], ["N", 0.3333, 0.1667, 0.0688], ["N", 0.5, 0.5, 0.0688], ["N", 0.6667, 0.8333, 0.0688], ["N", 0.5, 0.0, 0.0688], ["N", 0.6667, 0.3333, 0.0688], ["N", 0.8333, 0.6667, 0.0688], ["N", 0.8333, 0.1667, 0.0688], ["Ga", 0.0, 0.5, 0.1104], ["Ga", 0.1667, 0.8333, 0.1104], ["Ga", 0.0, 0.0, 0.1104], ["Ga", 0.1667, 0.3333, 0.1104], ["Ga", 0.3333, 0.6667, 0.1104], ["Ga", 0.3333, 0.1667, 0.1104], ["Ga", 0.5, 0.5, 0.1104], ["Ga", 0.6667, 0.8333, 0.1104], ["Ga", 0.5, 0.0, 0.1104], ["Ga", 0.6667, 0.3333, 0.1104], ["Ga", 0.8333, 0.6667, 0.1104], ["Ga", 0.8333, 0.1667, 0.1104], ["N", 0.1667, 0.6667, 0.124], ["N", 0.3333, 1.0, 0.124], ["N", 0.1667, 0.1667, 0.124], ["N", 0.3333, 0.5, 0.124], ["N", 0.5, 0.8333, 0.124], ["N", 0.5, 0.3333, 0.124], ["N", 0.6667, 0.6667, 0.124], ["N", 0.8333, 1.0, 0.124], ["N", 0.6667, 0.1667, 0.124], ["N", 0.8333, 0.5, 0.124], ["N", 0.0, 0.8333, 0.124], ["N", 1.0, 0.3333, 0.124], ["Ga", 0.1667, 0.6667, 0.1656], ["Ga", 0.3333, 1.0, 0.1656], ["Ga", 0.1667, 0.1667, 0.1656], ["Ga", 0.3333, 0.5, 0.1656], ["Ga", 0.5, 0.8333, 0.1656], ["Ga", 0.5, 0.3333, 0.1656], ["Ga", 0.6667, 0.6667, 0.1656], ["Ga", 0.8333, 1.0, 0.1656], ["Ga", 0.6667, 0.1667, 0.1656], ["Ga", 0.8333, 0.5, 0.1656], ["Ga", 0.0, 0.8333, 0.1656], ["Ga", 1.0, 0.3333, 0.1656], ["N", 0.0, 0.5, 0.1792], ["N", 0.1667, 0.8333, 0.1792], ["N", 0.0, 0.0, 0.1792], ["N", 0.1667, 0.3333, 0.1792], ["N", 0.3333, 0.6667, 0.1792], ["N", 0.3333, 0.1667, 0.1792], ["N", 0.5, 0.5, 0.1792], ["N", 0.6667, 0.8333, 0.1792], ["N", 0.5, 0.0, 0.1792], ["N", 0.6667, 0.3333, 0.1792], ["N", 0.8333, 0.6667, 0.1792], ["N", 0.8333, 0.1667, 0.1792], ["Ga", 0.0, 0.5, 0.2208], ["Ga", 0.1667, 0.8333, 0.2208], ["Ga", 0.0, 0.0, 0.2208], ["Ga", 0.1667, 0.3333, 0.2208], ["Ga", 0.3333, 0.6667, 0.2208], ["Ga", 0.3333, 0.1667, 0.2208], ["Ga", 0.5, 0.5, 0.2208], ["Ga", 0.6667, 0.8333, 0.2208], ["Ga", 0.5, 0.0, 0.2208], ["Ga", 0.6667, 0.3333, 0.2208], ["Ga", 0.8333, 0.6667, 0.2208], ["Ga", 0.8333, 0.1667, 0.2208], ["N", 0.1667, 0.6667, 0.2344], ["N", 0.3333, 1.0, 0.2344], ["N", 0.1667, 0.1667, 0.2344], ["N", 0.3333, 0.5, 0.2344], ["N", 0.5, 0.8333, 0.2344], ["N", 0.5, 0.3333, 0.2344], ["N", 0.6667, 0.6667, 0.2344], ["N", 0.8333, 1.0, 0.2344], ["N", 0.6667, 0.1667, 0.2344], ["N", 0.8333, 0.5, 0.2344], ["N", 0.0, 0.8333, 0.2344], ["N", 1.0, 0.3333, 0.2344], ["H", 0.3333, 1.0, 0.2561], ["H", 0.1667, 0.1667, 0.2561], ["H", 0.3333, 0.5, 0.2561], ["H", 0.5, 0.8333, 0.2561], ["H", 0.6667, 0.6667, 0.2561], ["H", 0.6667, 0.1667, 0.2561], ["H", 0.8333, 0.5, 0.2561], ["H", 0.0, 0.8333, 0.2561], ["H", 1.0, 0.3333, 0.2561], ["N", 0.2493, 0.4422, 0.839], ["O", 0.6449, 0.3293, 0.8166], ["Si", 0.8366, 0.0742, 0.6982], ["O", 0.9989, 0.1805, 0.7025], ["Si", 0.3833, 0.8027, 0.9396], ["Si", 0.8111, 0.3307, 0.9439], ["O", 0.7379, 0.1162, 0.867], ["O", 0.8594, 0.0793, 0.7668], ["O", 0.3711, 0.664, 0.7667], ["O", 0.7717, 0.5456, 0.6752], ["Si", 0.2369, 0.51, 0.6648], ["Si", 0.3909, 0.8215, 0.8755], ["N", 0.641, 0.269, 0.6692], ["Si", 0.2676, 0.2523, 0.9378], ["Si", 0.7677, 0.4271, 0.6545], ["O", 0.6885, 0.7792, 0.8738], ["Si", 0.1647, 0.093, 0.7562], ["Y", 0.547, 0.6033, 0.7645], ["O", 0.2656, 0.1285, 0.874], ["Si", 0.6759, 0.6608, 0.9531], ["O", 0.0056, 0.9642, 0.746], ["Y", 0.0692, 0.7966, 0.7245], ["Si", 0.5129, 0.7278, 0.6852], ["N", 0.4562, 0.3745, 0.8514], ["O", 0.8069, 0.6541, 0.9647], ["Y", 0.1902, 0.0414, 0.8324], ["O", 0.744, 0.3655, 0.7215], ["N", 0.0786, 0.9786, 0.6359], ["O", 0.6274, 0.1354, 0.915], ["Si", 0.8426, 0.9413, 0.7514], ["Si", 0.2255, 0.0575, 0.6572], ["O", 0.1602, 0.1002, 0.9276], ["O", 0.2311, 0.7408, 0.8672], ["Si", 0.6068, 0.1243, 0.8803], ["O", 0.822, 0.0332, 0.6643], ["O", 0.0714, 0.7171, 0.9702], ["O", 0.7888, 0.9417, 0.7187], ["Si", 0.6234, 0.7937, 0.8445], ["O", 0.2081, 0.3269, 0.9581], ["O", 0.6921, 0.6893, 0.92], ["O", 0.1887, 0.6332, 0.6689], ["Si", 0.5183, 0.345, 0.9452], ["O", 0.2572, 0.0163, 0.7445], ["Si", 0.9843, 0.8087, 0.6487], ["O", 0.9644, 0.5831, 0.8681], ["O", 0.7562, 0.9414, 0.8326], ["O", 0.5539, 0.8834, 0.6737], ["O", 0.08, 0.8243, 0.8381], ["O", 0.5966, 0.2553, 0.8693], ["O", 0.8427, 0.7149, 0.6316], ["O", 0.4027, 0.6141, 0.6626], ["O", 0.9573, 0.9598, 0.9618], ["O", 0.5, 0.4173, 0.6719], ["O", 0.6596, 0.0541, 0.6263], ["Si", 0.1343, 0.3463, 0.8647], ["Si", 0.4136, 0.4757, 0.8297], ["Si", 0.3512, 0.2896, 0.8811], ["O", 0.2079, 0.1428, 0.6836], ["O", 0.7534, 0.2493, 0.7728], ["O", 0.6546, 0.3309, 0.9555], ["Si", 0.6552, 0.2246, 0.7037], ["O", 0.7381, 0.7985, 0.7663], ["Si", 0.0925, 0.6908, 0.846], ["O", 0.4951, 0.1761, 0.7702], ["O", 0.7438, 0.1456, 0.7042], ["O", 0.3764, 0.2234, 0.9629], ["O", 0.4444, 0.9247, 0.7501], ["O", 0.1734, 0.4303, 0.6348], ["Si", 0.6717, 0.9459, 0.649], ["O", 0.0302, 0.3485, 0.7747], ["O", 0.5446, 0.494, 0.9613], ["Si", 0.234, 0.7808, 0.6526], ["O", 0.0333, 0.8258, 0.9234], ["N", 0.7907, 0.1723, 0.9561], ["O", 0.9986, 0.8056, 0.6818], ["O", 0.0811, 0.6132, 0.9188], ["Si", 0.108, 0.7476, 0.9368], ["O", 0.2758, 0.8612, 0.9373], ["Si", 0.4256, 0.06, 0.7459], ["O", 0.2316, 0.3322, 0.8898], ["Si", 0.6444, 0.2962, 0.7834], ["O", 0.4964, 0.1289, 0.7152], ["N", 0.4209, 0.3257, 0.9164], ["O", 0.0038, 0.1828, 0.8551], ["Y", 0.1976, 0.5117, 0.7967], ["N", 0.3681, 0.1788, 0.6379], ["O", 0.4863, 0.804, 0.8519], ["Si", 0.7421, 0.4961, 0.7377], ["O", 0.4556, 0.9878, 0.8772], ["O", 0.4032, 0.4536, 0.7954], ["O", 0.9081, 0.947, 0.9058], ["O", 0.6399, 0.696, 0.6825], ["O", 0.4543, 0.7198, 0.7169], ["O", 0.1075, 0.6109, 0.8192], ["Si", 0.6338, 0.549, 0.6897], ["O", 0.6823, 0.9301, 0.919], ["Si", 0.8404, 0.1076, 0.843], ["Si", 0.5142, 0.2989, 0.6544], ["O", 0.2168, 0.7254, 0.7289], ["O", 0.9254, 0.4409, 0.9644], ["O", 0.3333, 0.6763, 0.9614], ["O", 0.8532, 0.1973, 0.8156], ["O", 0.5206, 0.9474, 0.9566], ["O", 0.8438, 0.3892, 0.9117], ["O", 0.2107, 0.2285, 0.7347], ["O", 0.6402, 0.4006, 0.6291], ["O", 0.8985, 0.4438, 0.6367], ["Si", 0.8801, 0.2218, 0.7817], ["O", 0.6547, 0.8159, 0.6311], ["O", 0.5564, 0.6457, 0.8276], ["O", 0.4055, 0.119, 0.8272], ["O", 0.6815, 0.4467, 0.77], ["N", 0.6187, 0.5272, 0.7244], ["O", 0.349, 0.8073, 0.6277], ["Si", 0.0144, 0.9576, 0.9303], ["O", 0.0921, 0.7483, 0.6333], ["O", 0.6275, 0.7618, 0.9668], ["O", 0.1705, 0.1138, 0.789], ["O", 0.2684, 0.9323, 0.6666], ["O", 0.0538, 0.4125, 0.882], ["O", 0.8975, 0.6238, 0.7392], ["Si", 0.1637, 0.2408, 0.7026], ["Si", 0.6649, 0.0439, 0.9364], ["Si", 0.5201, 0.265, 0.84], ["O", 0.2182, 0.3988, 0.6898], ["Si", 0.3646, 0.7577, 0.7409], ["O", 0.4128, 0.7712, 0.9077], ["Si", 0.7429, 0.8381, 0.9043], ["Si", 0.9869, 0.5019, 0.8941]]}, "definitions": "The barrier for holes is the channel's valence edge less the insulator's, and that for electrons is the insulator's conduction edge less the channel's. By our own rule, the glass's valence edge passes over one filled level for every 20 anions, which in oxides usually puts it 0.2 to 0.7 eV under the highest, and with nitrogen can put it further. Its conduction edge passes over up to as many empty levels that are spread over fewer than ten atoms.", "run_times": ["r²SCAN and HSE06 on the channel's crystal (4 atoms): 11 s on 16 vCPUs (Intel Xeon).", "melt, quench and vibrations of the glass with PET-MAD, 6 runs (114 atoms): 2,465 to 4,131 s each on 4 vCPUs (AMD EPYC).", "r²SCAN relaxation of the glass in the DFT code, 6 runs (114 atoms): 252 to 622 s each on 16 vCPUs (Intel Xeon).", "levels of the glass in the DFT code, once with HSE06 and twice with dielectric-dependent PBE0, 6 runs (114 atoms): 255 to 846 s each on 16 vCPUs (Intel Xeon).", "melt and quench of the insulator on the channel with PET-MAD, 10 runs (297 atoms): 1,230 to 1,761 s each on 16 vCPUs (AMD EPYC).", "r²SCAN relaxation of the stack in the DFT code, 10 runs (387 atoms): 544 to 1,233 s each on 16 vCPUs (Intel Xeon)."]}